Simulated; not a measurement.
{"formula": "Cu12Zn3Si", "space_group": "P4/mmm", "property": "Bader charges", "method": {"name": "r²SCAN, with Bader's analysis of the density", "program": "our DFT code", "known_error": "In our tests on over 100 crystals, our DFT code's and VASP's mean charges of an element differed by 0.01 e in the median, and by about 0.3 e at most, in perchlorates, where our DFT code's match a calculation with all the electrons."}, "notes": ["Sites are numbered by element in the order of the structure's list, and are given only where an element's atoms differ by 0.05 e or more.", "A Bader charge is not an oxidation state: in a salt it's usually smaller, and in an alloy it also counts how the atoms share the space.", "Our own script averages the atoms' charges, and gives any maximum of the density on a bond between two like atoms of a non-metal or metalloid to those atoms.", "Electrons between the atoms, as in an electride, count as an atom's unless the density has a maximum there."], "values": {"mean_charges_e": {"Cu": -0.06, "Zn": 0.23, "Si": 0.04}, "charges_of_unlike_sites_e": {"Cu1": -0.08, "Cu2": -0.01, "Cu3": -0.08, "Cu4": -0.08, "Cu5": -0.05}, "mean_basin_volumes_Å3": {"Cu": 11.8, "Zn": 11.7, "Si": 13.2}}, "structure": {"cell": {"a": 3.629, "c": 14.374}, "sites": [["Cu", "1a", 0, 0, 0], ["Cu", "1b", 0, 0, 0.5], ["Cu", "2g", 0, 0, 0.2519], ["Cu", "4i", 0, 0.5, 0.1258], ["Cu", "4i", 0, 0.5, 0.3789], ["Zn", "1c", 0.5, 0.5, 0], ["Zn", "2h", 0.5, 0.5, 0.2513], ["Si", "1d", 0.5, 0.5, 0.5]], "relaxed_in": "r²SCAN", "starting_structure": "a calculated one from the Alexandria database"}, "ground_state": {"method": "r²SCAN", "program": "our DFT code", "energy_above_hull_meV_per_atom": 9, "magnetic_order": "none"}, "run_times": {"this_property": ["Our DFT code, r²SCAN single point with Bader charges (16 atoms, 1,176 k-points): 48 s on 16 vCPUs (Intel Xeon)."]}}